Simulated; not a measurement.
{"formula": "BaIr2Si9", "space_group": "C2/c", "property": "surface energy and band edges", "of": {"face": "(0 0 1)", "termination": "Si, with 2 Si at 0.56 Å beneath it as cut"}, "method": {"name": "r²SCAN on a slab, with HSE06 for the band edges that are marked so", "program": "dft", "known_error": "In our tests on ten faces, ionisation energies were on average 0.4 eV off in HSE06 and 0.8 in r²SCAN, and up to 1.1 and 1.7 too low (MgO), and seven faces' affinities 0.3 and 0.4 eV off on average, and up to 0.9 and 1.2; the surface energy is untested."}, "notes": ["The band edges are the crystal's own, and leave out the face's states in the gap.", "The slab is bare and stoichiometric. A learned potential (PET-OMat) chose its cut and starting positions, from which r²SCAN relaxed it, with its middle held. A reconstruction may have been missed.", "The values leave out spin–orbit coupling.", "The remaining notes are on the crystal's structure and ground state.", "In an intermetallic compound, boride, carbide or silicide of a transition metal, the gap in r²SCAN can be too wide as well as too narrow."], "caution": "Some of these results are doubtful; see the notes after them.", "structure": {"cell": {"a": 6.244, "b": 21.378, "c": 6.245, "beta": 90.34}, "sites": [["Ba", "4e", 0, 0.1867, 0.25], ["Ir", "4e", 0, 0.5691, 0.25], ["Ir", "4e", 0, 0.932, 0.25], ["Si", "4e", 0, 0.7504, 0.25], ["Si", "8f", 0.0012, 0.3397, 0.9768], ["Si", "8f", 0.1278, 0.045, 0.1135], ["Si", "8f", 0.1288, 0.4556, 0.3873], ["Si", "8f", 0.2272, 0.1593, 0.7505]], "relaxed_in": "r²SCAN", "starting_structure": "a guess, made by putting other elements into another crystal's structure, and relaxing or resizing it with learned potentials", "slab": {"atoms": 72, "thickness_A": 18.7, "surface_cell": {"a": 6.24, "b": 11.14, "gamma": 106.3}}}, "values": {"surface_energy_J_per_m2": 1.39, "ionisation_energy_eV": 4.47, "electron_affinity_eV": 4.05, "ionisation_energy_hse06_eV": 4.56, "electron_affinity_hse06_eV": 3.9, "gap_at_face_eV": 0.25, "empty_surface_states_below_conduction_bottom_eV": 0.17, "tensile_surface_stress_averaged_over_directions_N_per_m": 0.0, "outer_atoms_move_out_from_slab_middle_A": {"Si": -0.1}}, "ground_state": {"method": "r²SCAN", "program": "dft", "energy_above_hull_meV_per_atom": 0, "magnetic_order": "none"}, "notes_on_the_results": {"notes": ["The band edges in HSE06 rest on its gap for the crystal, of 0.66 eV. In our tests on eight semiconductors of Ru or Ir, HSE06's gaps were 0.3 eV wider than measured on average, and r²SCAN's were the nearer in six.", "The final run, on a finer mesh than the relaxation's, leaves forces of up to 0.09 eV/Å, so the moves are rough.", "The cut breaks 12.0 Ba–Si (3.40 to 3.69 Å), 9.0 Si–Si (2.40 to 2.74 Å) and 6.0 Ir–Si (2.45 to 2.47 Å) bonds per nm², for the two new faces together.", "Another cut of this face gives 1.36 J/m²."]}, "run_times": {"this_property": ["The learned potential PET-OMat, first guess at the structure, which DFT may not use (24 atoms): 10 s on 4 vCPUs (AMD EPYC).", "The learned potential PET-OMat, screening and relaxations of candidate slabs, 3 runs (at most 128 atoms): from 1.8 min (1 face) to 11 min (15 faces) on 16 vCPUs (AMD EPYC), summing to 15 min.", "r²SCAN relaxation in a fixed cell, 13 runs (cell with vacuum): from 15 s (24 atoms, 16 k-points, 6 steps) to 4.2 min (120 atoms, 20 k-points, 7 steps) on 16 vCPUs, summing to 16 min.", "r²SCAN single point, 18 runs: from 11 s (24 atoms, 90 k-points) to 3.1 min (96 atoms, 49 k-points, cell with vacuum) on 16 vCPUs, summing to 17 min.", "r²SCAN single point (24 atoms, 16 k-points, cell with vacuum): 26 s on 4 vCPUs (Intel Xeon).", "r²SCAN single point with band energies, 4 runs: from 10 s (24 atoms, 60 k-points, bands at 1 k-point) to 4.6 min (120 atoms, 35 k-points, bands at 17 k-points, cell with vacuum) on 16 vCPUs, summing to 9.1 min.", "r²SCAN single point with band energies (24 atoms, 36 k-points, bands at 1 k-point): 12 s on 4 vCPUs (AMD EPYC).", "HSE06 single point with band energies (24 atoms, 36 k-points, bands at 6 k-points): 35 s on 32 vCPUs (AMD EPYC).", "HSE06 single point, 5 runs (cell with vacuum): from 69 s (24 atoms, 16 k-points) to 3.5 min (72 atoms, 6 k-points) on 16 vCPUs, summing to 10 min.", "Together these used 18 vCPU-hours.", "These runs were for 5 cuts of its faces together."]}}